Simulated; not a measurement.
{"formula": "Ti8Ta2Rh", "space_group": "C2/m", "property": "relaxed structure and formation energy", "method": {"name": "r²SCAN", "program": "dft", "known_error": "On alloys and other crystals with few anions or none in our tests, it missed measured formation enthalpies by 0.05 eV per atom and volumes by 1.5% on average. Its competing phases and elements may have used any of our builds. Put on one zero, their energies agreed within 0.13 meV per atom in nine of ten, but about one magnetic run in fifty ended in another state."}, "notes": ["A learned potential took the relaxation's first steps, and DFT finished it. No distortion of lower symmetry was looked for, except any that an order of spins or orbitals brings, so the crystal may be unstable against one.", "The values with spin–orbit coupling rest on a further run, with no atom moved and the spins started along c. All the others leave it out.", "The hull is built from a list of measured and predicted phases of these elements, in the same method. Most of those were relaxed by a learned potential and then loosely by DFT, which in a few left the potential's cell as it was.", "In our tests the cohesive energies of 22 transition metals missed by 0.4 eV per atom on average, and a compound carries its elements' errors in proportion.", "The states at the Fermi level are averaged over about 0.1 eV.", "A label such as Ti1 counts that element's sites, in the structure's order.", "The formation energy is relative to ω-Ti (lower in r²SCAN than its usual form), bcc Ta and fcc Rh.", "Our list of phases has no other structure of this formula, so none was compared."], "caution": "Some of these results are doubtful; see the notes after them.", "values": {"formation_energy_eV_per_atom": -0.141, "energy_above_hull_meV_per_atom": 42, "cohesive_energy_eV_per_atom": 5.49, "band_gap_eV": 0.0, "states_at_fermi_level_per_eV_per_atom": 1.0, "unenhanced_sommerfeld_coefficient_mJ_per_K2_per_mol_of_atoms": 2.36, "density_g_per_cm3": 7.58, "volume_Å3_per_atom": 16.87, "magnetic_order": "antiferromagnetic", "kind_of_order_is_decided_in_this_method": false, "net_moment_μB_per_formula_unit": 0.0, "formation_energy_with_spin_orbit_eV_per_atom": -0.143, "band_gap_with_spin_orbit_eV": 0.0, "states_at_fermi_level_with_spin_orbit_per_eV_per_atom": 1.01, "dimensions_of_bonding": 3, "is_polar": false, "nearest_neighbours_Å": {"Ti–Rh": 2.58, "Ti–Ti": 2.68, "Ti–Ta": 2.79}, "neighbours": {"Ti1": "1 Rh at 2.58 Å, 9 Ti at 2.68 to 3.07 Å and 3 Ta (1 at 2.84 and 2 at 3.46 Å) [1 more Rh at 3.38 Å]", "Ti2": "1 Rh at 2.60 Å, 7 Ti at 2.76 to 3.09 Å and 4 Ta (2 at 2.81, 1 at 2.89 and 1 at 3.31 Å)", "Ti3": "8 Ti at 2.74 to 3.26 Å and 4 Ta (1 at 2.79, 2 at 3.03 and 1 at 3.18 Å)", "Ti4": "2 Rh at 2.78 Å, 11 Ti at 2.78 to 3.26 Å and 1 Ta at 2.90 Å", "Ta": "12 Ti at 2.79 to 3.46 Å and 2 Ta at 2.81 Å", "Rh": "8 Ti (2 at 2.58, 2 at 2.60 and 4 at 2.78 Å) [cube]"}, "lowest_mixture_of_other_formulas": [{"formula": "Ti", "share_of_atoms": 0.545}, {"formula": "Ti2Rh", "space_group": "I4/mmm", "share_of_atoms": 0.273, "formation_energy_eV_per_atom": -0.667, "structure_is_from": "the Materials Project"}, {"formula": "Ta", "space_group": "P-42_1m", "share_of_atoms": 0.182, "formation_energy_eV_per_atom": -0.01, "lies_below_the_elements_reference": true, "structure_is_from": "the Materials Project"}], "energy_above_that_mixture_meV_per_atom": 42}, "structure": {"cell": {"a": 15.28, "b": 4.512, "c": 5.385, "beta": 90.69}, "sites": [["Ti", "4i", 0.0828, 0, 0.5849], ["Ti", "4i", 0.1672, 0, 0.0995], ["Ti", "4i", 0.3515, 0, 0.1918], ["Ti", "4i", 0.4559, 0, 0.7245], ["Ta", "4i", 0.2678, 0, 0.6484], ["Rh", "2a", 0, 0, 0]], "relaxed_in": "r²SCAN", "before_relaxation": {"source": "a calculated one from the Alexandria database", "space_group": "C2/m", "cell": {"a": 15.28, "b": 4.55, "c": 5.356, "beta": 91.06}, "sites": [["Ti", "4i", 0.0834, 0, 0.5839], ["Ti", "4i", 0.1689, 0, 0.098], ["Ti", "4i", 0.3531, 0, 0.1933], ["Ti", "4i", 0.4556, 0, 0.7239], ["Ta", "4i", 0.268, 0, 0.6489], ["Rh", "2a", 0, 0, 0]]}}, "notes_on_the_results": {"notes": ["The magnetic order is undecided, since the lowest states are too close to rank with confidence. DFT often gives a metal weak moments that the real one lacks, so this one's may not be real."]}, "run_times": {"relaxation_and_ground_state": ["The learned potential PET-MAD, first guess at the structure, which DFT may not use (11 atoms): 11 s on 4 vCPUs (AMD EPYC).", "r²SCAN single point, 3 runs (11 atoms): from 15 s (192 k-points, light settings) to 50 s (60 k-points, spin-polarised) on 4 vCPUs (AMD EPYC), summing to 81 s.", "r²SCAN single point, 15 runs: from 11 s (11 atoms, 192 k-points, spin-polarised, light settings) to 52 s (11 atoms, 480 k-points, spin-polarised) on 16 vCPUs (AMD EPYC), summing to 4.8 min.", "r²SCAN relaxation, 2 runs (11 atoms, 216 k-points): 20 s (8 steps) and 59 s (spin-polarised, 7 steps) on 16 vCPUs (AMD EPYC).", "r²SCAN single point with band energies (11 atoms, 480 k-points, bands at 356 k-points, spin-polarised): 81 s on 16 vCPUs (AMD EPYC).", "r²SCAN single point with density of states (11 atoms, 120 k-points, 960-point k-mesh for the density of states, spin-polarised): 36 s on 16 vCPUs (AMD EPYC).", "r²SCAN+SOC single point with density of states (11 atoms, 120 k-points, 960-point k-mesh for the density of states): 3.1 min on 16 vCPUs (AMD EPYC).", "Together these used 3.1 vCPU-hours."]}}